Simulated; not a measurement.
{"formula": "C13H20O4", "space_group": "C2", "property": "refractive index and optical absorption", "method": {"name": "r²SCAN+rVV10 by independent particles, moved to HSE06's gap, without excitons, local fields, phonons or spin–orbit coupling", "program": "dft", "known_error": "In our tests on three crystals of molecules or rare-gas atoms the refractive index was 6 to 9% too high, partly because their relaxed cells are denser than the measured ones."}, "notes": ["The onsets rest on HSE06's gap, which is too narrow in such crystals, and leave out excitons, which lower a real edge and so take back much of that error, or reverse it. In our two tests, that gap lay 0.3 and 0.4 eV above the measured edge of absorption.", "Coordinates of k are in the reciprocal axes of the conventional cell.", "The remaining notes are on the crystal's structure and ground state.", "In a crystal of molecules, the gap in r²SCAN+rVV10 was typically 35 to 45% narrower than by G₀W₀ in our tests."], "values": {"refractive_index_at_long_wavelengths": 1.57, "electronic_permittivity": 2.45, "refractive_index_at_589_nm": 1.58, "refractive_index_at_589_nm_by_polarisation": {"at 20° from a": 1.57, "at 34° from c": 1.58, "along b": 1.58}, "birefringence_at_long_wavelengths": 0.016, "birefringence_at_589_nm": 0.017, "abbe_number": 68, "onset_of_direct_absorption_at_1_per_μm_eV": 6.63, "onset_above_band_gap_eV": 0.04, "onset_of_direct_absorption_at_10_per_μm_eV": 7.48, "direct_absorption_at_589_nm_per_μm": 0, "efficiency_of_an_ideal_solar_cell_0.5_μm_thick_by_direct_absorption_percent": 0.0}, "structure": {"cell": {"a": 9.904, "b": 8.168, "c": 15.777, "beta": 103.79}, "sites": [["C", "4c", 0.0826, 0, 0.1429], ["C", "4c", 0.1155, 0.5659, 0.8742], ["C", "4c", 0.1809, 0.9061, 0.0997], ["C", "4c", 0.1882, 0.444, 0.0214], ["C", "4c", 0.1957, 0.3578, 0.3351], ["C", "4c", 0.2015, 0.3612, 0.4964], ["C", "4c", 0.2019, 0.3635, 0.6571], ["C", "4c", 0.2106, 0.855, 0.4103], ["C", "4c", 0.213, 0.8363, 0.2511], ["C", "4c", 0.2135, 0.861, 0.5723], ["C", "4c", 0.2115, 0.3397, 0.8221], ["C", "4c", 0.2218, 0.8604, 0.7347], ["C", "4c", 0.2391, 0.5206, 0.9464], ["H", "4c", 0.1213, 0.2685, 0.6437], ["H", "4c", 0.1325, 0.5343, 0.051], ["H", "4c", 0.1222, 0.8121, 0.0575], ["H", "4c", 0.1171, 0.3425, 0.9986], ["H", "4c", 0.1237, 0.4618, 0.3259], ["H", "4c", 0.1301, 0.248, 0.3266], ["H", "4c", 0.1301, 0.2563, 0.4852], ["H", "4c", 0.1354, 0.9558, 0.3992], ["H", "4c", 0.1352, 0.4707, 0.4878], ["H", "4c", 0.1433, 0.7548, 0.5621], ["H", "4c", 0.1459, 0.9694, 0.5636], ["H", "4c", 0.1491, 0.7417, 0.4008], ["H", "4c", 0.1478, 0.4811, 0.6531], ["H", "4c", 0.1498, 0.757, 0.7275], ["H", "4c", 0.1562, 0.7205, 0.2463], ["H", "4c", 0.159, 0.9716, 0.7313], ["H", "4c", 0.1631, 0.2235, 0.8314], ["H", "4c", 0.1998, 0.129, 0.0301], ["H", "4c", 0.209, 0.3541, 0.2001], ["H", "4c", 0.2226, 0.9003, 0.9292], ["O", "4c", 0.0041, 0.0988, 0.891], ["O", "4c", 0.0327, 0.6743, 0.8744], ["O", "4c", 0.1024, 0.4635, 0.8056], ["O", "4c", 0.1078, 0.9645, 0.2283]], "relaxed_in": "r²SCAN+rVV10", "starting_structure": "a measured one from the Crystallography Open Database"}, "ground_state": {"method": "r²SCAN+rVV10", "program": "dft", "energy_above_hull_meV_per_atom": 120, "magnetic_order": "none"}, "notes_on_the_results": {"notes": ["Every transition is moved up by 1.34 eV, which makes the least direct gap 6.63 eV, as in HSE06. The band gap in HSE06 is 6.60 eV, and without phonons nothing is absorbed between the two.", "The transition across r²SCAN+rVV10's least direct gap, at the zone-boundary point k = (0.5, 0.5, 0), is weak: its Kane energy 2|p|²/m is 0.11 eV, as a mean over polarisations. The first transition at that point whose mean Kane energy is 1 eV or more lies 1.57 eV higher.", "Some polarisation reaches 1 per μm at 6.63 eV, and at 7.02 eV all of them do, a spread of 0.40 eV. The first polarisation lies at 35° from a and the last perpendicular to the bc plane, 51° apart. In between, the strongest absorption falls back to 1.1 per μm, at 6.78 eV.", "The remaining notes are on the crystal's structure and ground state.", "Its volume ends 5% smaller than in the measured structure from which it began. The calculation leaves out thermal and zero-point expansion."]}, "run_times": {"this_property": ["HSE06 single point with band energies (74 atoms, 9 k-points, bands at 5 k-points): 31 s on 16 vCPUs (AMD EPYC).", "r²SCAN+rVV10 single point with independent-particle optics (74 atoms, 30 k-points, 258 bands, k·p interpolation between the k-points): 57 s on 16 vCPUs (AMD EPYC).", "r²SCAN+rVV10 single point with independent-particle optics (74 atoms, 30 k-points, 1 k-point for the optics, 113 empty bands): 43 s on 16 vCPUs (AMD EPYC).", "Together these used 35 vCPU-minutes."]}}